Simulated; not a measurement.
{"formula": "C7H6N4S", "space_group": "P-1", "property": "band gap", "method": {"name": "HSE06, without phonons or spin–orbit coupling, but for the values that name the coupling", "program": "dft", "known_error": ""}, "notes": ["HSE06's band edges were sought on its k-mesh, at points where the ground state's bands lie at or near their edges, and where its own levels pointed to a narrower gap. So a place that symmetry doesn't fix is usually taken from those bands, and is only rough.", "Coordinates of k are in the reciprocal axes of the conventional cell."], "structure": {"cell": {"a": 3.784, "b": 8.569, "c": 11.742, "alpha": 86.89, "beta": 89.66, "gamma": 83.25}, "sites": [["C", "2i", 0.0303, 0.249, 0.2408], ["C", "2i", 0.06, 0.6794, 0.6548], ["C", "2i", 0.0564, 0.0316, 0.8261], ["C", "2i", 0.0744, 0.9047, 0.7444], ["C", "2i", 0.1766, 0.3571, 0.1673], ["C", "2i", 0.3184, 0.3351, 0.0583], ["C", "2i", 0.3461, 0.7699, 0.472], ["H", "2i", 0.2175, 0.9245, 0.1527], ["H", "2i", 0.129, 0.7753, 0.4106], ["H", "2i", 0.186, 0.1303, 0.7905], ["H", "2i", 0.1898, 0.9892, 0.9062], ["H", "2i", 0.5013, 0.867, 0.452], ["H", "2i", 0.4867, 0.3425, 0.5318], ["N", "2i", 0.003, 0.4677, 0.357], ["N", "2i", 0.2064, 0.7864, 0.5861], ["N", "2i", 0.2135, 0.9222, 0.6412], ["N", "2i", 0.4435, 0.3145, 0.9692], ["S", "2i", 0.1757, 0.5296, 0.2375]], "relaxed_in": "r²SCAN+rVV10", "starting_structure": "a measured one from the Crystallography Open Database"}, "values": {"band_gap_eV": 2.85, "gap_type": "indirect", "valence_top_at": "near k = (0.15, 0.21, −0.33)", "conduction_bottom_at": "Γ", "least_direct_gap_eV": 2.88, "least_direct_gap_at": "near k = (0.06, 0.03, −0.32)", "band_gap_with_spin_orbit_eV": 2.85}, "ground_state": {"method": "r²SCAN+rVV10", "program": "dft", "energy_above_hull_meV_per_atom": 306, "band_gap_eV": 2.14, "magnetic_order": "none"}, "notes_on_the_results": {"notes": ["Spin–orbit coupling doesn't change the gap in r²SCAN on this structure, and so is taken not to change HSE06's.", "The remaining notes are on the crystal's structure and ground state.", "Its volume ends 6% smaller and its cell's c ends 6% shorter than in the measured structure from which it began. The calculation leaves out thermal and zero-point expansion."]}, "run_times": {"this_property": ["HSE06 single point with band energies (36 atoms, 24 k-points, bands at 6 k-points): 35 s on 16 vCPUs (Intel Xeon).", "r²SCAN single point, 2 runs (36 atoms): 8 s (24 k-points) and 13 s (120 k-points) on 16 vCPUs (Intel Xeon).", "r²SCAN single point with band energies, 3 runs (36 atoms, 24 k-points): from 6 s (bands at 53 k-points) to 18 s (bands at 97 k-points) on 16 vCPUs, summing to 33 s.", "r²SCAN+SOC single point with band energies (36 atoms, 24 k-points, with a search for the band edges over many further k-points): 26 s on 16 vCPUs (Intel Xeon).", "Together these used 31 vCPU-minutes.", "Of these, the runs added for a study of the band edges with spin–orbit coupling (methods run: r²SCAN, r²SCAN+SOC) used 21 vCPU-minutes.", "A calculation may also rest on runs that weren't added for it."]}}